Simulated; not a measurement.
{"formula": "UBN", "space_group": "Cmcm", "property": "Bader charges", "method": {"name": "r²SCAN, with Bader's analysis of the density", "program": "our DFT code", "known_error": "In our tests on over 100 crystals, our DFT code's and VASP's mean charges of an element differed by 0.01 e in the median, and by about 0.3 e at most, in perchlorates, where our DFT code's match a calculation with all the electrons."}, "notes": ["A Bader charge is not an oxidation state: in a salt it's usually smaller, and in an alloy it also counts how the atoms share the space.", "Our own script averages the atoms' charges, and gives any maximum of the density on a bond between two like atoms of a non-metal or metalloid to those atoms.", "Electrons between the atoms, as in an electride, count as an atom's unless the density has a maximum there.", "The values leave out spin–orbit coupling.", "The remaining notes are on the crystal's structure and ground state.", "A partly filled 5f shell has several states in r²SCAN, and a calculation can end in one that is up to 0.1 eV per atom above the lowest, with another gap and another ranking of the magnetic orders. In our tests, r²SCAN's volumes for metals with moments on uranium ran from 4% too small to 7% too large. In our tests against measurement, r²SCAN bound U₂N₃ too strongly, by 0.12 to 0.15 eV per atom, though it had UN's formation energy right.", "DFT can miss strong correlation in the 5f bands of uranium, so the real states at the Fermi level may be quite different.", "r²SCAN can give a metal moments that are too large, or that the real one lacks, and can choose the wrong order."], "caution": "The crystal's structure or ground state is in some doubt; see the notes after the results.", "values": {"mean_charges_e": {"U": 1.81, "B": 0.14, "N": -1.95}, "mean_basin_volumes_Å3": {"U": 17.1, "B": 7.3, "N": 11.3}}, "structure": {"cell": {"a": 3.697, "b": 11.782, "c": 3.281}, "sites": [["U", "4c", 0, 0.1363, 0.25], ["B", "4c", 0, 0.4641, 0.25], ["N", "4c", 0, 0.3362, 0.25]], "relaxed_in": "r²SCAN", "starting_structure": "a measured one from the Crystallography Open Database"}, "ground_state": {"method": "r²SCAN", "program": "our DFT code", "energy_above_hull_meV_per_atom": 0, "magnetic_order": "antiferromagnetic"}, "notes_on_the_results": {"notes": ["The remaining notes are on the crystal's structure and ground state.", "The ground state's moments on uranium are the spins alone, without the orbital moments that spin–orbit coupling brings. The real moments on uranium, and their order, may be quite different, and in many such metals they vanish.", "Spin–orbit coupling takes the ground state's density of states at the Fermi level from 0.28 to 0.35 per eV per atom."]}, "run_times": {"this_property": ["Our DFT code, r²SCAN single point with Bader charges (12 atoms, 600 k-points, spin-polarised): 46 s on 16 vCPUs (AMD EPYC)."]}}